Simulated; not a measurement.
{"formula": "Ca3Ga2Sn4", "space_group": "C2/m", "property": "optical response and colour of a metal", "method": {"name": "r²SCAN", "program": "dft", "known_error": "In our tests on 21 metals, its reflectance near 633 nm missed the measured one by 4 percentage points in the median, but by 19 to 28 in copper, TiN and AuAl₂, and in an earlier test by 38 in VN."}, "notes": ["The spectrum is that of independent particles, without local fields or spin–orbit coupling. The free electrons' damping isn't calculated, but taken as 0.1 eV. The transitions between bands are smeared by 0.1 eV, and their lifetimes, which would smooth peaks and dips, are left out.", "A reflectance is a flat surface's at normal incidence, and the colour is that of its mirror reflection in daylight. They and ε are means over polarisations. The film is free-standing and has that mean ε, and the sunlight is AM1.5G. The sphere is far smaller than the wavelength, and a value for a range is a mean over photon energy.", "The lowest plasmon is taken as the first energy at which ε₁ rises through zero with an ε₂ under 2, or under 5 if that zero is sharp. The strongest peak of energy loss can lie far higher. Over 8 eV ε₁ often grazes zero, so the plasmon can be many eV wide, and another zero could have counted. Its energy hasn't been tested against measurement."], "structure": {"cell": {"a": 12.475, "b": 4.421, "c": 9.332, "beta": 109.08}, "sites": [["Ca", "2a", 0, 0, 0], ["Ca", "4i", 0.3767, 0, 0.3144], ["Ga", "4i", 0.2921, 0, 0.6474], ["Sn", "4i", 0.0895, 0, 0.384], ["Sn", "4i", 0.3018, 0, 0.9476]], "relaxed_in": "r²SCAN", "starting_structure": "a calculated one from the Alexandria database"}, "values": {"unscreened_plasma_energy_of_free_electrons_eV": 2.29, "least_unscreened_plasma_energy_over_polarisations_eV": 1.32, "polarisation_of_plasmon_and_onset": "in the direction in which the crystal conducts best", "lowest_plasmon_eV": 12.7, "interband_onset_eV": null, "reflectance_percent": {"450 nm": 60, "550 nm": 54, "633 nm": 52, "650 nm": 52}, "permittivity_at_633_nm": {"ε1": 9.4, "ε2": 22}, "interband_ε2": {"0.5 eV": 20, "0.75 eV": 26, "1 eV": 22, "1.25 eV": 22, "1.5 eV": 28, "2 eV": 23, "3 eV": 19, "5 eV": 5.6}, "colour_CIELAB": {"L*": 79, "a*": 0, "b*": -5, "C*": 5}, "sunlight_absorbed_by_an_opaque_piece_percent": 46, "daylight_through_a_10_nm_film_percent": 17, "width_of_hyperbolic_range_eV": 0.0, "absorption_of_a_small_sphere_in_water_um2_per_um3": {"400 to 700 nm": 10, "700 to 1350 nm": 3.7}, "mean_interband_ε2_from_800_to_2500_nm": 24}, "ground_state": {"method": "r²SCAN", "program": "dft", "energy_above_hull_meV_per_atom": 76, "magnetic_order": "none"}, "notes_on_the_results": {"notes": ["The free electrons' plasma energy is 2.29 eV (3.1 at 21° from c, 2.2 along b and 1.3 at 40° from a). The plasmon is given for light polarised in the direction in which the crystal conducts best. That polarisation's ε₁ first rises through zero at 0.50 eV, but with an ε₂ of 34 that is too damped to count as a plasmon. The lowest zero that is sharp, or has little loss, is the plasmon at 12.70 eV.", "Up to 8 eV, the mean ε₂ of the transitions between bands has local peaks of 26 at 0.8 eV, 28 at 1.5 eV and 27 at 2.5 eV. For light polarised in the direction in which the crystal conducts best, the ε₂ of the transitions between bands is already over 1 at 0.3 eV, the lowest energy that is looked at, so no onset is given. A clear window, in which it stays under 1 just above the plasmon, is looked for only where the plasmon lies under 5 eV.", "At 633 nm, by axis, ε is −1.4 + 26i at 6° from c, 13 + 20i nearly perpendicular to the bc plane and 16 + 21i along b. Depending on the polarisation, the reflectance runs from 49 to 59%, a contrast of 10 points.", "The absorption of a small sphere of it in water has no strong, clear peak between 0.5 and 5 eV, but rises to 88 μm² per μm³ by 5 eV. The sphere's plasmon needs ε₁ near −3.5 and a small ε₂.", "From 1.64 eV to 2.66 eV, ε₁ is negative for one polarisation and positive for another, and that is the widest of several such stretches. But to count as hyperbolic it has to be larger in size than ε₂ in both, and no such range is 0.05 eV wide. Within that stretch it comes nearest at 2.56 eV, where ε is −2.7 + 23i at 5° from c and 4.5 + 35i along b."]}, "run_times": {"this_property": ["r²SCAN single point with independent-particle optics (9 atoms, 240 k-points, 120-point k-mesh for the optics, 139 bands, k·p interpolation between the k-points): 2.5 min on 4 vCPUs (AMD EPYC)."]}}